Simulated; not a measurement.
{"formula": "In3GaSb4", "space_group": "P-43m", "property": "quasiparticle band gap", "method": {"name": "G₀W₀ from HSE06, without phonons or spin–orbit coupling", "program": "dft", "known_error": "In our tests on six crystals whose gaps in r²SCAN are too narrow to start from, G₀W₀ from HSE06 without spin–orbit coupling was 0.1 to 0.5 eV wider than the measured gap."}, "notes": ["Spin–orbit coupling on In and Sb can narrow the gap by tenths of an eV or more where their p or d states form a band edge, above all a degenerate one.", "The DFT code gives the quasiparticle levels, and our own scripts extrapolate them in plane waves and k-points and interpolate them onto a denser mesh of k-points."], "caution": "The crystal's structure or ground state is in some doubt; see the notes after the results.", "structure": {"cell": {"a": 6.418}, "sites": [["In", "3c", 0, 0.5, 0.5], ["Ga", "1a", 0, 0, 0], ["Sb", "4e", 0.2409, 0.2409, 0.2409]], "relaxed_in": "r²SCAN+rVV10", "starting_structure": "an ordered model of a disordered alloy, made by putting other elements into a structure from the Materials Project or the Crystallography Open Database and relaxing it with the learned potential PET-OMat"}, "values": {"band_gap_eV": 0.39, "gap_type": "direct", "valence_top_at": "Γ", "conduction_bottom_at": "Γ", "least_direct_gap_eV": 0.39, "numerical_error_eV": 0.06, "quasiparticle_weight_at_valence_top": 0.76, "quasiparticle_weight_at_conduction_bottom": 0.77, "gap_between_the_same_states_in_HSE06_eV": 0.39, "gap_between_the_same_states_with_bare_exchange_eV": 4.3, "band_gap_with_spin_orbit_eV": null}, "ground_state": {"method": "r²SCAN+rVV10", "program": "dft", "energy_above_hull_meV_per_atom": 12, "band_gap_eV": 0.11, "band_gap_with_spin_orbit_eV": 0.0, "magnetic_order": "none"}, "notes_on_the_results": {"notes": ["On 128 k-points, with the screening and the empty bands cut off at 100 eV, G₀W₀'s gap is an unconverged 0.55 eV. Extrapolating the mesh, from 54 and 128 points, changes that by +0.01 eV. Extrapolating the basis, by runs with harder PAW files and cutoffs of up to 260 eV on a coarser mesh, and by a remainder that is fitted to higher cutoffs in small cells, changes it by −0.16 eV. The numerical error is about ±0.06 eV, mostly from the basis.", "The gap with spin–orbit coupling isn't given as a value. The coupling leaves r²SCAN with little or no gap. Adding its shifts all the same would leave 0.27 eV, which may be far out.", "The remaining notes are on the crystal's structure and ground state.", "Another structure of this formula, one from Alexandria in space group I-42m, lies 7 meV per atom below the crystal."]}, "run_times": {"this_property": ["G₀W₀@HSE06 quasiparticle energies with their ground state, 2 runs (8 atoms, 656 bands, 100 eV screening cutoff): 22 s (2 k-points) and 3.3 min (32 k-points) on 4 vCPUs (AMD EPYC).", "G₀W₀@HSE06 quasiparticle energies with their ground state, 4 runs (8 atoms): from 23 s (2 k-points, 730 bands, 105 eV screening cutoff) to 81 s (2 k-points, 2,600 bands, 260 eV screening cutoff) on 16 vCPUs (AMD EPYC), summing to 3.4 min.", "G₀W₀@HSE06 quasiparticle energies with their ground state (8 atoms, 128 k-points, 656 bands, 100 eV screening cutoff): 1.7 min on 60 vCPUs (Intel Xeon).", "r²SCAN+rVV10 single point with band energies, 2 runs (8 atoms, 5×5×5 k-mesh, bands at 8 k-points): 9 s each on 4 vCPUs (AMD EPYC).", "r²SCAN single point, 2 runs (8 atoms): 6 s (32 k-points) and 8 s (128 k-points) on 4 vCPUs (AMD EPYC).", "r²SCAN single point with band energies, 3 runs (8 atoms, 5×5×5 k-mesh): from 5 s (bands at 2 k-points) to 9 s (bands at 36 k-points) on 4 vCPUs (AMD EPYC), summing to 20 s.", "r²SCAN+SOC single point with band energies (8 atoms, 54 k-points, with a search for the band edges over many further k-points): 10 s on 16 vCPUs (AMD EPYC).", "Together these used 2.9 vCPU-hours."]}}